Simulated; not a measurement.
{"formula": "Hf2In5", "space_group": "P4/mbm", "property": "electron–phonon coupling and superconductivity", "method": {"name": "Harmonic phonons and their coupling to the electrons by linear response in r²SCAN, without spin–orbit coupling, and then the isotropic Eliashberg equations, with an assumed μ* of 0.13, the conventional value (arXiv:cond-mat/9604124), which we take at the phonons' root mean square energy", "program": "dft", "known_error": "In our tests on 39 superconductors it gave 0.3 to 5.5 times the measured transition temperature, and typically 1.3 times, on 20 its λ was typically 1.5 times the value inferred from experiment, and a few metals that hardly superconduct, or don't, got transitions of up to 12 K."}, "notes": ["The mesh of phonons stands for a supercell 12 Å wide. The electrons' smearing of 0.4 eV, with which the phonons were calculated, can hide a weak charge-density wave. For the sums over the Fermi surface, the phonons and their coupling were interpolated onto a much denser mesh.", "A transition temperature of zero means that none was found down to 0.1 K."], "caution": "Some of these results are doubtful; see the notes after them.", "values": {"electron_phonon_coupling_lambda": 0.28, "lambda_by_the_element_that_moves": {"Hf": 0.09, "In": 0.19}, "three_lowest_branches_share_of_lambda_percent": 9, "most_strongly_coupled_share_of_the_zone_that_gives_half_of_lambda_percent": 30, "superconducting_temperature_K": 0.0, "superconducting_temperature_at_other_mu_star_K": {"0.10": 0, "0.16": 0}, "superconducting_temperature_anisotropic_K": 0.0, "sommerfeld_coefficient_with_phonon_enhancement_mJ_per_K2_per_mol_of_formula_units": 9.2, "states_of_both_spins_at_fermi_level_per_eV_per_atom": 0.44, "plasma_energy_eV": 3.4, "root_mean_square_fermi_speed_1e6_m_per_s": 0.49, "coupling_weighted_logarithmic_mean_phonon_energy_meV": 12, "coupling_weighted_root_mean_square_phonon_energy_meV": 14, "lambda_times_mean_square_phonon_energy_meV2": 53, "phonon_energy_below_which_half_of_lambda_lies_meV": 13, "highest_phonon_energy_meV": 22}, "structure": {"cell": {"a": 10.319, "c": 3.056}, "sites": [["Hf", "4g", 0.18, 0.68, 0], ["In", "2c", 0, 0.5, 0.5], ["In", "8j", 0.0618, 0.2088, 0.5]], "relaxed_in": "r²SCAN", "starting_structure": "a calculated one from the Materials Project"}, "ground_state": {"method": "r²SCAN", "program": "dft", "energy_above_hull_meV_per_atom": 0, "magnetic_order": "none"}, "notes_on_the_results": {"notes": ["The density of states is averaged over much less than 0.1 eV, and a mean over that range differs from it.", "With an eighth of the points on the mesh for the Fermi surface, λ comes out within 1%. The full mesh's density of states is within 3% of the converged one. The phonons' own mesh wasn't refined. At q = (0.5, 0, 0), q = (0.5, 0, 0.5), q = (0.5, 0.5, 0) and q = (0.5, 0.5, 0.5) in the reciprocal axes of the cell that is given, where a distortion would double the primitive cell, the phonons are merely interpolated, so an instability there could be missed."]}, "run_times": {"this_property": ["r²SCAN single point, 2 runs (14 atoms): 9 s (32 k-points) and 33 s (288 k-points) on 4 vCPUs (Intel Xeon).", "r²SCAN relaxation (14 atoms, 112 k-points, 4 steps): 18 s on 4 vCPUs (AMD EPYC 9R45).", "r²SCAN DFPT electron–phonon coupling with its ground state, Boltzmann resistivity and Eliashberg equations (14 atoms, 108 k-points, 4-point q-mesh, 2,048-point fine k- and q-mesh): 2.7 h on 60 vCPUs (Intel Xeon).", "Together these used 159 vCPU-hours."]}}